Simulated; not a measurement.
{"series": "Ti(cyclo[CCHCHCHCH])*, on the clean faces of conductors", "what_changes": "the face", "about": "These values are gathered from the members' own records, and the series may have further members that aren't given here. A pair of members is compared in the methods that have both. The methods disagree on it if two put it in opposite orders, each by more than any stated margin, and it's otherwise too close to tell if one is within that margin. Signs are counted likewise. A percentage is null where the mean size is within the margin. Agreement between methods doesn't show that they're right.", "quantities": [{"quantity": "the energy of Ti(solid) + 5 CH4(g) → Ti(cyclo[CCHCHCHCH])* + 8 H2(g), in eV", "methods_and_checks": ["Plane-wave PAW DFT. rev-vdW-DF2 made the structures and vibrations, from starts that learned potentials proposed, and r²SCAN+rVV10, optB88-vdW and RPBE are single points on those structures. optB88-vdW is close kin to rev-vdW-DF2, so their agreement shows little, and RPBE has no dispersion, so it binds large fragments too weakly. A star marks what is adsorbed. Each fragment is alone in its cell on a clean face, where a film that grows is crowded and rough. Energies are electronic, with no zero-point energy unless they say so. Against 9 binding energies of H, O and small molecules on Ru, Rh and Ir, derived from measurements, the mean absolute error was 0.33 eV (29% of the mean size) in rev-vdW-DF2, 0.49 (43%) in r²SCAN+rVV10, 0.33 (29%) in optB88-vdW and 0.29 (25%) in RPBE. In rev-vdW-DF2, all of them were too strong. RPBE's error is mostly that of NH₃ and two alkanes, which it binds too weakly or not at all. In rev-vdW-DF2, 7 differences between them of over 0.2 eV (0.61 on average) were 25% off, and 100% had the right sign. So rev-vdW-DF2 missed our pass mark (0.2 eV and 25%, with differences under 50% off and 85% right in sign). Trends between faces are barely tested. No measured case had a halogen, a precursor or a large ligand, or was on Mo or a compound. In all 26 whole reactions that were checked against tabulated enthalpies (of metal halides, carbonyls and RuO₄), all four methods put the way from the gaseous precursor to the film too far uphill, by a mean 1.6 to 1.9 eV a molecule (47% to 57% of the mean size). Their spread doesn't show this error, and how it's shared among the steps is unknown."], "members": [{"member": "Al₃Ti(110)", "rev-vdW-DF2": 4.76, "r²SCAN+rVV10": 5.23, "optB88-vdW": 4.7, "RPBE": 5.9}, {"member": "C49-TiSi₂(021)", "rev-vdW-DF2": 3.57, "r²SCAN+rVV10": 4.12, "optB88-vdW": 3.62, "RPBE": 5.12}, {"member": "C54-TiSi₂(111)", "rev-vdW-DF2": 3.95, "r²SCAN+rVV10": 4.61, "optB88-vdW": 3.93, "RPBE": 5.23}, {"member": "C54-TiSi₂(131)", "rev-vdW-DF2": 4.01, "r²SCAN+rVV10": 4.64, "optB88-vdW": 4.02, "RPBE": 5.54}, {"member": "TiN(100)", "rev-vdW-DF2": 5.93, "r²SCAN+rVV10": 6.28, "optB88-vdW": 5.77, "RPBE": 7.27}, {"member": "TiSi(210)", "rev-vdW-DF2": 4.65, "r²SCAN+rVV10": 5.34, "optB88-vdW": 4.71, "RPBE": 6.2}, {"member": "Ti₅Si₃(0001)", "note": "It has no spin in r²SCAN+rVV10, which would make the slab a stronger magnet. Its energy includes rev-vdW-DF2's change with spin less the clean slab's, of -0.02 eV. It had the program's warning on its electronic state: unconfirmed state.", "rev-vdW-DF2": 3.82, "r²SCAN+rVV10": 4.47, "optB88-vdW": 3.93, "RPBE": 5.41}, {"member": "γ-TiAl(110)", "rev-vdW-DF2": 4.63, "r²SCAN+rVV10": 5.26, "optB88-vdW": 4.58, "RPBE": 5.77}], "agreement": {"margin": 0.05, "all methods but RPBE": {"on_each_member's_sign": {"agree": 8, "disagree": 0}, "on_each_pair's_order": {"agree": 23, "disagree": 1, "too_close_to_tell": 4}}, "all methods": {"on_each_member's_sign": {"agree": 8, "disagree": 0}, "on_each_pair's_order": {"agree": 23, "disagree": 2, "too_close_to_tell": 3}}, "r²SCAN+rVV10 against rev-vdW-DF2": {"on_each_member's_sign": {"agree": 8, "disagree": 0}, "on_each_pair's_order": {"agree": 24, "disagree": 1, "too_close_to_tell": 3}, "mean_difference": 0.579, "mean_absolute_difference_as_percent_of_the_mean_size": 13.1, "mean_absolute_difference_in_changes_between_members_as_percent_of_their_mean_size": 15.2}, "optB88-vdW against rev-vdW-DF2": {"on_each_member's_sign": {"agree": 8, "disagree": 0}, "on_each_pair's_order": {"agree": 25, "disagree": 0, "too_close_to_tell": 3}, "mean_difference": -0.0075, "mean_absolute_difference_as_percent_of_the_mean_size": 1.5, "mean_absolute_difference_in_changes_between_members_as_percent_of_their_mean_size": 11.8}, "RPBE against rev-vdW-DF2": {"on_each_member's_sign": {"agree": 8, "disagree": 0}, "on_each_pair's_order": {"agree": 25, "disagree": 2, "too_close_to_tell": 1}, "mean_difference": 1.39, "mean_absolute_difference_as_percent_of_the_mean_size": 31.5, "mean_absolute_difference_in_changes_between_members_as_percent_of_their_mean_size": 25.9}}}]}